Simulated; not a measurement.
{"formula": "PrMn2Si2", "space_group": "I4/mmm", "property": "magnetic ground state among collinear orders", "method": {"name": "r²SCAN", "program": "our DFT code", "known_error": "On metals of V to Ni other than oxides and halides in our tests, it told rightly whether a magnet has a net moment or is an antiferromagnet in 82 of 96, made strong magnets' net moments 14% too large on average, and gave moments to 13 of 22 that have no magnetic order. Its competing phases and elements may have used one too. Put on one zero, their energies agreed within 0.13 meV per atom in nine of ten, but about one magnetic run in fifty ended in another state."}, "notes": ["The moments are spins alone, and a site's is that within a sphere whose radius is about 0.4 of its atom's shortest bond.", "Pr is calculated as trivalent, with its 4f electrons held in the core, so their moment and levels are left out. Its PAW file is pslibrary's, regenerated with an added f projector that was set by agreement with VASP.", "r²SCAN can give a metal moments that are too large, or that the real one lacks, and can choose the wrong order.", "r²SCAN's large moments on Mn made several metals' volumes over 5% too large in our tests."], "caution": "Some of these results are doubtful; see the notes after them.", "structure": {"cell": {"a": 4.149, "c": 10.482}, "sites": [["Pr", "2a", 0, 0, 0], ["Mn", "4d", 0, 0.5, 0.25], ["Si", "4e", 0, 0, 0.382]], "relaxed_in": "r²SCAN", "starting_structure": "a measured one from the Crystallography Open Database"}, "values": {"magnetic_order_without_4f_moments": "antiferromagnetic", "kind_of_order_is_decided_in_this_method": true, "net_moment_without_4f_moments_μB_per_formula_unit": 0.0, "site_moments_without_4f_moments_μB": {"Mn": [3.46, -3.46]}, "list_of_orders": [{"order": "the ground state's order (spins opposed in all of the Mn–Mn pairs at 2.93 Å and all at 5.24 Å)", "energy_meV_per_magnetic_atom": -93}, {"order": "spins opposed in all of the Mn–Mn pairs at 2.93 Å and none at 5.24 Å", "energy_meV_per_magnetic_atom": -46}, {"order": "parallel spins", "energy_meV_per_magnetic_atom": 0}, {"order": "spins opposed in none of the Mn–Mn pairs at 2.93 Å and all at 5.24 Å", "energy_meV_per_magnetic_atom": 23}]}, "measured": ["The measured magnetic order of its Mn atoms is antiferromagnetic, down to 4.2 K, by magnetometry and Mössbauer spectroscopy (Nowik et al., Journal of Magnetism and Magnetic Materials, 1995).", "A real order can be non-collinear, or repeat over a longer distance than any of the few arrangements that are calculated."], "ground_state": {"method": "r²SCAN", "program": "our DFT code", "energy_above_hull_meV_per_atom": 0}, "notes_on_the_results": {"notes": ["By their coarse meshes of k-points, the list's energies can be several meV off.", "Its volume ends 6% larger than in the measured structure from which it began, which is beyond the usual error.", "Spins are opposed in all of the Mn–Mn pairs at 2.93 Å and in none at 4.15 Å. The spins form alternating (101) layers, 1.9 Å apart.", "This is the lowest state found from 21 collinear starts. The list's distances and energies, per Mn, are from rougher runs with fewer k-points, on one structure close to the final one. With the two compared states relaxed and with the full k-points, this state lies 89 meV per Mn below parallel spins. The list leaves out further states, from +34 up."]}}